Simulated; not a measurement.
{"formula": "GaTa2F11", "space_group": "Ibam", "property": "large polarons", "method": {"name": "r²SCAN, by Fröhlich's model and Feynman's solution of it, from the band masses, the Born charges and the vibrations at Γ", "program": "dft", "known_error": "In our tests on six simple semiconductors and halides, the electrons' coupling lay within 20% of the value that follows from measurements in five (listed by Devreese, arXiv:cond-mat/0004497) and was half of it in CuCl (whose measured phonon we took from memory), and holes, edges of d or f bands and compounds of Pb, Bi or Po weren't tested."}, "notes": ["Spin–orbit coupling is left out. Where an edge is made of the levels of Ta, other than s levels, it can change that carrier's mass severalfold, and the other values change with the mass.", "Masses are in electron masses, at the polar phonons' energy from each band edge, and α is the Fröhlich coupling. The model leaves out short-range forces, which can trap a carrier whatever its α.", "Here k is in the reciprocal vectors of the cell that is given.", "The remaining notes are on the crystal's structure and ground state.", "The gap of a halide in r²SCAN is typically 25 to 35% too narrow, by our tests.", "With spin–orbit coupling a gap in r²SCAN is usually too narrow, so it needn't be nearer the real one than the gap without."], "caution": "Some of these results are doubtful; see the notes after them.", "structure": {"cell": {"a": 7.853, "b": 10.097, "c": 11.927}, "sites": [["Ga", "4a", 0, 0, 0.25], ["Ta", "8j", 0.1143, 0.3144, 0], ["F", "4d", 0.5, 0, 0], ["F", "8j", 0.1342, 0.7103, 0], ["F", "16k", 0.0993, 0.181, 0.1115], ["F", "16k", 0.2376, 0.4038, 0.1129]], "relaxed_in": "r²SCAN", "starting_structure": "a calculated one from the Alexandria database"}, "values": {"electron_frohlich_coupling": null, "electron_polaron_binding_meV": null, "electron_polaron_mass_m_e": null, "hole_frohlich_coupling": null, "hole_polaron_binding_meV": null, "hole_polaron_mass_m_e": null, "mean_longitudinal_polar_phonon_meV": null}, "ground_state": {"method": "r²SCAN", "program": "dft", "energy_above_hull_meV_per_atom": 58, "magnetic_order": "none"}, "notes_on_the_results": {"notes": ["A vibration at Γ is imaginary, at 38i cm⁻¹, so the crystal would distort. That vibration's kinetic energy is 100% F.", "ε∞ is 2.36. What follows is for the undistorted crystal, and leaves out any vibration that stays imaginary with the long wave's own field. By the others, 1/ε∞ − 1/ε₀, as a mean over directions, is 0.349. The longitudinal polar modes that screen most lie between 12 and 83 meV. One mean stands for them only roughly. Of all this, only ε∞ counts as a value.", "Electrons, at Γ: the conductivity mass is 2.9, and α uses ⟨√m⟩² = 3.7. Summed over the polar modes, α is 15.28, and with a mean phonon of 31 meV the length √(ħ/2mω) is 5.7 Å. The polaron is bound by 869 meV, and its mass is 8000. With the band's anisotropy, the coupling is taken to add to the polaron's mass as α = 19.88 would in a round band. By direction and band, the masses run from about 1.5 to 26 or more, so one mass stands for them only roughly. The polaron's binding and mass are unsure, since so strongly coupled a carrier may well trap itself and hop, which a large polaron's model doesn't describe. None of these numbers for the electrons counts as a value, since the crystal would distort.", "Holes, at the zone-boundary point k = (0, 0, 1): the conductivity mass is 2.0, and α uses ⟨√m⟩² = 2.2. Summed over the polar modes, α is 11.13, and with a mean phonon of 33 meV the length √(ħ/2mω) is 7.3 Å. The polaron is bound by 533 meV, and its mass is 750. With the band's anisotropy, the coupling is taken to add to the polaron's mass as α = 12.76 would in a round band. By direction and band, the masses run from about 1.1 to 4.2 or more, so one mass stands for them only roughly. The polaron's binding and mass are unsure, since so strongly coupled a carrier may well trap itself and hop, which a large polaron's model doesn't describe. None of these numbers for the holes counts as a value, since the crystal would distort."]}, "run_times": {"this_property": ["r²SCAN DFPT Γ-point phonons, permittivity and Born charges with their ground state (28 atoms, 3×3×3 k-mesh, further k-points of its own for the field's response): 76 s on 16 vCPUs (AMD EPYC).", "r²SCAN single point with band energies, 2 runs (28 atoms, 3×3×3 k-mesh, bands at 56 k-points): 13 to 17 s each on 16 vCPUs (AMD EPYC).", "Together these used 28 vCPU-minutes."]}}